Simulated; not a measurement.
{"formula": "Ba2VF8", "space_group": "C2/m", "property": "a calculation that gave no result", "of": {"calculation": "magnetocrystalline anisotropy", "settings": {"functional": "r2SCAN", "self-consistent": false}}, "method": {"name": "magnetocrystalline anisotropy, for the crystal as relaxed in r²SCAN+U (U = 1 eV on V)", "program": "dft"}, "notes": ["The remaining notes are on the crystal's structure and ground state.", "In our tests on five chlorides and bromides, the gap in r²SCAN with a U was up to 1.5 eV too narrow. We have tested no fluoride, whose gap may be several eV too narrow.", "r²SCAN+U can choose the wrong magnetic order, or give one to a crystal that really has none.", "A U can give moments to a compound with one d electron that really has none, as it does the metal SrVO₃, and VO₂, whose ions really pair."], "caution": "The crystal's structure or ground state is in some doubt; see the notes after the results.", "structure": {"cell": {"a": 6.351, "b": 14.874, "c": 4.702, "beta": 130.08}, "sites": [["Ba", "4g", 0, 0.3384, 0], ["V", "2a", 0, 0, 0], ["F", "4h", 0, 0.2401, 0.5], ["F", "4i", 0.2278, 0, 0.8776], ["F", "8j", 0.2219, 0.0884, 0.3362]], "relaxed_in": "r²SCAN+U (U = 1 eV on V)", "starting_structure": "a calculated one from the Alexandria database"}, "ground_state": {"method": "r²SCAN+U", "program": "dft", "energy_above_hull_meV_per_atom": 24, "magnetic_order": "ferromagnetic", "kind_of_order_is_decided_in_this_method": false}, "notes_on_the_results": {"notes": ["The anisotropy is not settled, since second variation couldn't be solved, and self-consistent runs alone aren't made for an order of so low a symmetry. The finest k-mesh has 84 points, with a smearing of 0.05 eV.", "The remaining notes are on the crystal's structure and ground state.", "The magnetic order is undecided, since the lowest states are too close to rank with confidence.", "The gap depends on the order: in r²SCAN+U and on the same k-points, another state, with opposed spins and no net moment, has a gap that is 0.16 eV wider."]}, "run_times": {"this_calculation": ["r²SCAN single point with force-theorem magnetic anisotropy, stopped by an error (11 atoms, 60 k-points, spin-polarised): 17 s on 16 vCPUs (AMD EPYC).", "r²SCAN single point, 2 runs (11 atoms, spin-polarised): 29 s (84 k-points) and 31 s (60 k-points) on 4 vCPUs (AMD EPYC).", "pymatgen, Ewald sums of magnetic dipoles: 1 s on 4 vCPUs (AMD EPYC).", "Together these used 8.6 vCPU-minutes."]}}